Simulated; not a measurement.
{"formula": "Cs2TeO4", "space_group": "Pnma", "property": "lattice thermal conductivity", "of": {"temperature_K": 600}, "method": {"name": "the phonons' Boltzmann equation by relaxation times, with three-phonon and isotope scattering, and wave-like tunnelling between branches, on forces from r²SCAN", "program": "The DFT code and phono3py 4.13, with our own scripts for the force constants", "known_error": "In our tests near 300 K, some in PBEsol, crystals that were too anharmonic for this method or had imaginary modes came out at 0.3 to 4 times the measured value."}, "notes": ["The crystal is taken as perfectly ordered, and any mixing of its elements on one kind of site, as in a solid solution, would usually lower the conductivity, and greatly if their masses differ widely.", "An element's sites are numbered in the order in which the structure lists them.", "The values leave out spin–orbit coupling.", "The remaining notes are on the crystal's structure and ground state.", "The gap in r²SCAN is typically 20 to 30% too narrow, by our tests."], "caution": "Some of these results are doubtful; see the notes after them.", "values": {"conductivity_W_per_m_K": null}, "structure": {"cell": {"a": 8.554, "b": 6.673, "c": 11.719}, "sites": [["Cs", "4c", 0.0028, 0.25, 0.2121], ["Cs", "4c", 0.3317, 0.25, 0.9169], ["Te", "4c", 0.2799, 0.25, 0.5791], ["O", "4c", 0.1946, 0.25, 0.4361], ["O", "4c", 0.4924, 0.25, 0.5733], ["O", "8d", 0.2099, 0.0271, 0.6534]], "relaxed_in": "r²SCAN", "starting_structure": "a calculated one from the Materials Project"}, "ground_state": {"method": "r²SCAN", "program": "dft", "energy_above_hull_meV_per_atom": 0, "magnetic_order": "none"}, "notes_on_the_results": {"notes": ["The conductivity isn't settled, since the fitted force constants give imaginary phonons, among them one of 12i cm⁻¹ at Γ, moving the atoms mostly along b, with 46% of its kinetic energy on O (31% on O2 and 15% on O3), 41% on Cs (25% on Cs1 and 16% on Cs2) and 13% on Te, so the crystal may be unstable at 0 K in this method, though the error from the fit or the k-points can be as large in a soft mode.", "With the imaginary modes simply left out, phono3py gives 0.33 W/(m K) at 600 K, as a mean over directions, with principal values from 0.29 to 0.36. That is by relaxation times and tunnelling, and without four-phonon scattering. It may be far off, and counts as no value. In our test in DFT, five real crystals with modes of up to 110i cm⁻¹ came out at 0.3 to 1.9 times their measured conductivities.", "Its harmonic spectrum, by frozen waves, leaves it unsettled whether any mode is imaginary. The lowest came out at 12i cm⁻¹ at Γ.", "The remaining notes are on the crystal's structure and ground state.", "Only estimates put some other structures of this formula higher, so one may still be lower. They rest partly on a stored DFT result in the DFT code's r²SCAN+rVV10, shifted by a fit to the scale of the DFT code's r²SCAN, and partly on a structure that a learned potential relaxed, and DFT didn't."]}, "run_times": {"this_property": ["Drawing of randomly displaced supercells: 2 s on 4 vCPUs (Intel Xeon).", "r²SCAN single point, 54 runs: from 9 s (84 atoms, 2 k-points) to 37 s (140 atoms, 4 k-points) on 16 vCPUs (AMD EPYC), summing to 17 min.", "r²SCAN DFPT permittivity and Born charges with their ground state (28 atoms, 18 k-points, further k-points of its own for the field's response): 26 s on 16 vCPUs (AMD EPYC).", "phono3py, harmonic phonons, after a fit of force constants to given forces (28 atoms, 175 q-points): 1.9 min on 16 vCPUs (AMD EPYC).", "phono3py, phonon Boltzmann transport by relaxation times with three-phonon scattering, after a fit of force constants to given forces (28 atoms, 175 q-points): 3.2 min on 16 vCPUs (Intel Xeon).", "Together these used 6.1 vCPU-hours."]}}